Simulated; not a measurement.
{"formula": "BaHgGa2Cl8", "space_group": "R-3", "property": "spin–orbit splittings at the band edges", "method": {"name": "r²SCAN with spin–orbit coupling", "program": "dft", "known_error": "In our tests on 11 semiconductors with no atom heavier than tellurium, r²SCAN's split-off energies were typically 5% under the measured ones (in Carrier and Wei, arXiv:cond-mat/0403409), while its gaps are usually too narrow, and its spin splittings have had only one test against measurement (Sakano et al., arXiv:1205.3005)."}, "notes": ["The bands, and so the gap, were made self-consistent with spin–orbit coupling, with no atom moved.", "The crystal has an inversion, which with time reversal keeps every level twofold, so no band's spins are split.", "Coordinates of k are in the reciprocal axes of the conventional cell.", "The remaining notes are on the crystal's structure and ground state.", "The gap of a halide in r²SCAN+rVV10 is typically 25 to 35% too narrow, by our tests."], "caution": "The crystal's structure or ground state is in some doubt; see the notes after the results.", "values": {"r²SCAN_gap_without_the_coupling_eV": 2.94, "r²SCAN_gap_with_the_coupling_eV": 2.95, "valence_top_at": "zone-boundary point k = (0.5, 0, 0.5)", "conduction_bottom_at": "Γ", "valence_spin_splitting_meV": 0, "valence_spin_splitting_coefficient_α_eV_Å": 0, "conduction_spin_splitting_meV": 0, "conduction_spin_splitting_coefficient_α_eV_Å": 0}, "structure": {"cell": {"a": 6.661, "c": 27.586}, "sites": [["Ba", "3a", 0, 0, 0], ["Hg", "3b", 0, 0, 0.5], ["Ga", "6c", 0, 0, 0.2395], ["Cl", "6c", 0, 0, 0.1625], ["Cl", "18f", 0.0059, 0.3924, 0.9382]], "relaxed_in": "r²SCAN+rVV10", "starting_structure": "a calculated one from the Alexandria database"}, "ground_state": {"method": "r²SCAN+rVV10", "program": "dft", "energy_above_hull_meV_per_atom": 74, "magnetic_order": "none"}, "notes_on_the_results": {"notes": ["Without the coupling, neither edge is a threefold level that lies clear of the other bands, so no split-off energy is given.", "The remaining notes are on the crystal's structure and ground state.", "The crystal's relaxation moved far from the starting structure.", "The crystal's strongest bonds, judged by their lengths, formed layers before its relaxation, and now form a three-dimensional network."]}, "run_times": {"this_property": ["r²SCAN single point (12 atoms, 32 k-points): 13 s on 4 vCPUs (Intel Xeon).", "r²SCAN single point (12 atoms, 196 k-points): 9 s on 16 vCPUs (Intel Xeon).", "r²SCAN single point with band energies (12 atoms, 32 k-points, bands at 51 k-points): 9 s on 16 vCPUs (Intel Xeon).", "r²SCAN single point with band energies (12 atoms, 32 k-points, bands at 47 k-points): 18 s on 4 vCPUs (Intel Xeon).", "r²SCAN+SOC single point with band energies (12 atoms, 32 k-points, with a search for the band edges over many further k-points): 17 s on 16 vCPUs (Intel Xeon).", "Together these used 11 vCPU-minutes."]}}